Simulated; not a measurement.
{"formula": "SrAg2O4", "space_group": "I4_1/a", "property": "dielectric response", "method": {"name": "r²SCAN perturbation theory, at 0 K", "program": "dft", "known_error": "In our tests against measurements, in r²SCAN, electronic permittivities over 5, in transition metals' compounds, were typically 16% too high (12 crystals), and static ones under 20 in those compounds were 13% off (10, mostly measured at room temperature)."}, "notes": ["In our tests on crystals that have gaps under 1.5 eV and no Pb or Bi, the electronic permittivity was up to 40% off.", "The indices and the reflectance, at normal incidence, hold well below the gap and above the vibrations, and the polarisability is by Clausius and Mossotti's relation. A single permittivity is a mean over directions, and the single index and the reflectance follow from the mean electronic permittivity. The principal indices are listed lowest first, and the birefringence is their spread.", "Tensors have x along a and y in the plane of a and b, and a Born tensor is that of the atom at its site's listed position, with a row for each direction of the field.", "The listed frequencies are harmonic, at Γ and transverse, with each degenerate set given once. Stability away from Γ wasn't calculated.", "The remaining notes are on the crystal's structure and ground state.", "In our tests on oxides and fluorides of Cu or Ag that is beyond divalent, the gap in r²SCAN was typically 45 to 65% narrower than HSE06's, which may itself be too wide."], "caution": "Some of these results are doubtful; see the notes after them.", "structure": {"origin_choice": 2, "cell": {"a": 6.143, "c": 10.2}, "sites": [["Ag", "8c", 0, 0, 0], ["Sr", "4b", 0, 0.25, 0.625], ["O", "16f", 0.1436, 0.0315, 0.8248]], "relaxed_in": "r²SCAN", "starting_structure": "a calculated one from the Open Quantum Materials Database"}, "values": {"static_permittivity": 10.7, "electronic_permittivity": 7.0, "ionic_permittivity": 3.72, "refractive_index": 2.65, "principal_refractive_indices": [2.445, 2.445, 3.008], "birefringence": 0.563, "reflectance_below_the_gap": 0.204, "electronic_polarisability_Å3_per_formula_unit": 15.3, "static_permittivity_tensor": [[9.71, 0, 0], [0, 9.71, 0], [0, 0, 12.7]], "electronic_permittivity_tensor": [[5.98, 0, 0], [0, 5.98, 0], [0, 0, 9.05]], "born_charges_e": [{"site": "Ag", "mean": 2.06, "tensor": [[2.68, 0.71, -0.44], [0.75, 0.85, 0.73], [0.78, 0.23, 2.64]]}, {"site": "Sr", "mean": 2.62, "tensor": [[2.7, -0.07, 0], [0.07, 2.7, 0], [0, 0, 2.47]]}, {"site": "O", "mean": -1.68, "tensor": [[-1.39, 0.36, 0.6], [0.31, -1.73, -0.56], [0.51, -0.63, -1.94]]}], "infrared_active_frequencies_cm-1": [124, 134, 144, 154, 158, 220, 312, 339, 520, 548, 591, 593], "permittivity_that_each_adds": [0.39, 0.96, 0.22, 0.15, 0.0, 0.17, 0.37, 0.12, 0.36, 0.0, 0.57, 0.41], "other_optical_frequencies_cm-1": [128, 142, 151, 153, 213, 254, 272, 285, 347, 429, 430, 467, 509, 534, 548, 575, 602], "highest_polar_longitudinal_frequency_cm-1": 646}, "ground_state": {"method": "r²SCAN", "program": "dft", "energy_above_hull_meV_per_atom": 0, "magnetic_order": "none"}, "notes_on_the_results": {"notes": ["The k-mesh may be coarse for the vibrations. It wasn't refined further, since a small error in their forces would change the static permittivity by under 4%.", "The least direct gap is only 1.41 eV in r²SCAN, whose gaps are usually too narrow, so the electronic permittivity and the figures that grow with it may be too large. In our tests r²SCAN's ε∞ was 7% above measurement in GaAs, but 29% in Cu₂O, whose band edge has d states.", "Of the 3.72 that the ions add to the mean permittivity, 0.96 comes from the vibration at 134 cm⁻¹ (kinetic energy 61% Sr and 38% Ag), 0.57 from that at 591 cm⁻¹ (83% O and 17% Ag) and 0.41 from that at 593 cm⁻¹ (84% O and 16% Ag). The lowest vibration that adds 0.1 or more is at 124 cm⁻¹ (58% Ag and 36% Sr), and adds 0.39. The polar vibrations' mean frequency, weighted by what each adds and taken over inverse squares, is 185 cm⁻¹.", "The lowest optical vibration's kinetic energy is 58% Ag and 36% Sr, and the highest one's 89% O and 11% Ag.", "The structure's symmetry forbids piezoelectricity."]}, "run_times": {"this_property": ["r²SCAN DFPT Γ-point phonons, permittivity and Born charges with their ground state (14 atoms, 5×5×5 k-mesh, further k-points of its own for the field's response): 39 s on 16 vCPUs (AMD EPYC)."]}}